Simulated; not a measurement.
{"formula": "La2CrO6", "space_group": "C2/c", "property": "spin–orbit splittings at the band edges", "method": {"name": "r²SCAN with spin–orbit coupling", "program": "dft", "known_error": "In our tests on 11 semiconductors with no atom heavier than tellurium, r²SCAN's split-off energies were typically 5% under the measured ones (in Carrier and Wei, arXiv:cond-mat/0403409), while its gaps are usually too narrow, and its spin splittings have had only one test against measurement (Sakano et al., arXiv:1205.3005)."}, "notes": ["The bands, and so the gap, were made self-consistent with spin–orbit coupling, with no atom moved.", "The crystal has an inversion, which with time reversal keeps every level twofold, so no band's spins are split.", "Coordinates of k are in the reciprocal axes of the conventional cell.", "The remaining notes are on the crystal's structure and ground state.", "The gap in r²SCAN is typically 20 to 30% too narrow, by our tests."], "values": {"r²SCAN_gap_without_the_coupling_eV": 2.26, "r²SCAN_gap_with_the_coupling_eV": 2.26, "valence_top_at": "near k = (0.53, 0.24, −0.34)", "conduction_bottom_at": "zone-boundary point k = (1, 0, 0)", "valence_spin_splitting_meV": 0, "valence_spin_splitting_coefficient_α_eV_Å": 0, "conduction_spin_splitting_meV": 0, "conduction_spin_splitting_coefficient_α_eV_Å": 0}, "measured": ["Measured: band gap 2.39 eV (powder, diffuse reflectance absorption edge)."], "structure": {"cell": {"a": 14.443, "b": 4.403, "c": 8.448, "beta": 107.28}, "sites": [["La", "8f", 0.1697, 0.0076, 0.0847], ["Cr", "4e", 0, 0.4579, 0.25], ["O", "8f", 0.0013, 0.2366, 0.4074], ["O", "8f", 0.0977, 0.3332, 0.7975], ["O", "8f", 0.2437, 0.4791, 0.622]], "relaxed_in": "r²SCAN", "starting_structure": "a measured one from the Crystallography Open Database"}, "ground_state": {"method": "r²SCAN", "program": "dft", "energy_above_hull_meV_per_atom": 0, "magnetic_order": "none"}, "notes_on_the_results": {"notes": ["Without the coupling, neither edge is a threefold level that lies clear of the other bands, so no split-off energy is given."]}, "run_times": {"this_property": ["r²SCAN+SOC single point with band energies (18 atoms, 36 k-points, with a search for the band edges): 10 min on 16 vCPUs (AMD EPYC)."]}}